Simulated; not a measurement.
{"formula": "Li4Ni3Fe3Sn2O16", "space_group": "Cm", "property": "orbital make-up of the electronic states", "method": {"name": "r²SCAN+U (U = 2.4 eV on Ni and 2.5 eV on Fe), with Löwdin's projections of the states", "program": "our DFT code", "known_error": "In our tests on eleven compounds of Cr to Ni, VASP's U, which acts on other orbitals than our DFT code's, gave the d states 1 to 9 points more of the valence edge, in one made the lowest empty state another band's, and moved the d states' centre up by up to 0.4 eV and the anion's p down by up to 0.6 in the five where those were compared, while another choice of orbitals often changes a share by 10 to 60% of itself."}, "notes": ["Our DFT code projects the states on free atoms' orbitals, made orthogonal by Löwdin's method, and our own script averages over energy, so counts and shares are approximate.", "A shell's centre is the mean energy of the middle 80% of its filled states, over all its element's atoms, and its marks are the means around their 10% and 90% points. Its count includes its share of the bonds, so a formally empty shell has one too.", "What a shell has below the lowest energy that is counted, as in the 2s bands of N, O and F, is left out, so its count can be short.", "Energies are from the valence-band top, and states are counted down to −12 eV, or −17 for Sn 5s. A shell may have gaps between its marks, so its centre is a mean and needn't be a level. Weight in a distant band can pull a mark far out, and the centre too.", "The U lowers the filled states of the shell that it acts on and raises the empty ones, so these figures depend on its size.", "The shares of the highest filled and the lowest empty state are means over any states that are degenerate with them. Those within 0.3 eV can differ, since a flatter band nearby can outweigh that state.", "The rest of the states lies in shells that aren't named, such as most elements' outer s, or in no orbital, as between the atoms. Most metals' empty p shells aren't projected on, so their neighbours' counts and shares take in part of that weight.", "These states are calculated without spin–orbit coupling, which would split Sn 5p.", "The remaining notes are on the crystal's structure and ground state.", "In our tests on oxides, the gap in r²SCAN with a U missed measured ones by 0.5 eV on average, and was about as often too wide as too narrow.", "r²SCAN+U can choose the wrong magnetic order, or give one to a crystal that really has none."], "caution": "The crystal's structure or ground state is in some doubt; see the notes after the results.", "values": {"filled_shells": {"Ni 3d": {"electrons_per_atom": 8.0, "centre_eV": -4.03, "lower_mark_eV": -6.0, "upper_mark_eV": -1.8}, "Fe 3d": {"electrons_per_atom": 5.6, "centre_eV": -6.13, "lower_mark_eV": -7.6, "upper_mark_eV": -2.4}, "Sn 5s": {"electrons_per_atom": 0.6, "centre_eV": -7.09, "lower_mark_eV": -8.2, "upper_mark_eV": -4.2}, "Sn 5p": {"electrons_per_atom": 0.9, "centre_eV": -4.71, "lower_mark_eV": -6.7, "upper_mark_eV": -2.6}, "O 2p": {"electrons_per_atom": 5.1, "centre_eV": -3.33, "lower_mark_eV": -6.2, "upper_mark_eV": -1.3}}, "shares_within_0.3_eV_of_the_valence_band_top_percent": {"O 2p": 77, "Fe 3d": 17, "Ni 3d": 3, "the rest": 2}, "shares_within_0.3_eV_of_the_conduction_band_bottom_percent": {"O 2p": 54, "Ni 3d": 27, "Fe 3d": 12, "Sn 5p": 1, "Sn 5s": 1, "the rest": 5}, "shares_of_the_highest_filled_state_percent": {"O 2p": 79, "Fe 3d": 17, "Ni 3d": 3, "the rest": 1}, "shares_of_the_lowest_empty_state_percent": {"Ni 3d": 45, "O 2p": 43, "Fe 3d": 3, "Sn 5p": 2, "Sn 5s": 1, "the rest": 7}, "other_spins_edge_below_the_valence_band_top_eV": 0.57, "other_spins_edge_above_the_conduction_band_bottom_eV": 0.07, "top_and_bottom_have_opposite_spins": true}, "structure": {"cell": {"a": 10.268, "b": 5.762, "c": 9.555, "beta": 90.43}, "sites": [["Li", "2a", 0, 0, 0], ["Li", "2a", 0.011, 0, 0.5021], ["Li", "2a", 0.3567, 0, 0.405], ["Li", "2a", 0.6679, 0, 0.9005], ["Ni", "2a", 0.8377, 0, 0.2207], ["Ni", "4b", 0.4243, 0.2471, 0.7207], ["Fe", "2a", 0.179, 0, 0.722], ["Fe", "4b", 0.0921, 0.2532, 0.2213], ["Sn", "2a", 0.3335, 0, 0.9963], ["Sn", "2a", 0.686, 0, 0.4989], ["O", "2a", -0.003, 0, 0.3156], ["O", "2a", 0.1636, 0, 0.1015], ["O", "2a", 0.3557, 0, 0.6177], ["O", "2a", 0.4852, 0, 0.8474], ["O", "2a", 0.5336, 0, 0.3547], ["O", "2a", 0.6827, 0, 0.1132], ["O", "2a", 0.8582, 0, 0.6049], ["O", "2a", 0.997, 0, 0.8139], ["O", "4b", 0.1029, 0.2324, 0.6069], ["O", "4b", 0.2617, 0.2785, 0.3397], ["O", "4b", 0.2551, 0.2211, 0.8403], ["O", "4b", 0.4199, 0.2638, 0.1082]], "relaxed_in": "r²SCAN+U (U = 2.4 eV on Ni and 2.5 eV on Fe)", "starting_structure": "a calculated one from the Materials Project"}, "ground_state": {"method": "r²SCAN+U", "program": "our DFT code", "energy_above_hull_meV_per_atom": 50, "magnetic_order": "ferrimagnetic"}, "notes_on_the_results": {"notes": ["The remaining notes are on the crystal's structure and ground state.", "The electrons with a U may settle in several states, and this is the lowest that a search found in this cell."]}, "run_times": {"this_property": ["Our DFT code, r²SCAN+U single point with density of states (28 atoms, 108 k-points, 726-point k-mesh for the density of states, spin-polarised): 7.8 min on 16 vCPUs (Intel Xeon)."]}}